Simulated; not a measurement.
{"formula": "Ba3Lu4O9", "space_group": "R32", "property": "point defect", "of": {"defect": "interstitial H"}, "method": {"name": "r²SCAN supercell at one k-point, searched from several starting structures in PBEsol, corrected for its size, and set against HSE06's band edges", "program": "VASP 6.6.1, with our DFT code for the band edges and the permittivity, and pydefect 0.10.1 for the correction", "known_error": "This sort of defect wasn't checked systematically, but donors' levels deeper than 0.1 eV were 0.4 eV from measured ones on average, and anion vacancies' 0.6 eV; formation energies were 0.5 eV off for Schottky and Frenkel pairs, nearly all in halides, and a like calculation of neutral oxygen vacancies was 0.8 eV off."}, "notes": ["Charges from +1 to −1 were calculated, in a supercell of 64 atoms whose images lie 10.8 Å apart. There, at one mean-value k-point, away from Γ, VASP relaxed 13 defect structures with PBEsol, and then, with r²SCAN, the best at each charge that the defect held. A relaxation stops, often at its first step in the second functional, once it is predicted to gain under 4 meV more in the first or 8 meV in the second, and that gain is counted. One that runs out of steps may have up to 50 meV left. The size correction (after Kumagai and Oba) uses a static permittivity of 21 to 58 by axis.", "Only its likeliest places were calculated, so a lower one may have been missed. Only the nearest neighbours are listed, so longer bonds may be left out.", "The remaining notes are on the crystal's structure and ground state.", "The gap in r²SCAN is typically 20 to 30% too narrow, by our tests."], "caution": "Some of these results are doubtful; see the notes after them.", "values": {"stable_charges": null, "transition_levels": null, "formation_energy_with_fermi_level_at_valence_band_top_eV": null, "formation_energy_with_fermi_level_in_mid_gap_eV": null}, "structure": {"cell": {"a": 5.999, "c": 24.889}, "sites": [["Ba", "3a", 0, 0, 0], ["Ba", "6c", 0, 0, 0.4183], ["Lu", "6c", 0, 0, 0.157], ["Lu", "6c", 0, 0, 0.2819], ["O", "9d", 0.5498, 0, 0], ["O", "18f", 0.0121, 0.4611, 0.4436]], "relaxed_in": "r²SCAN", "starting_structure": "a calculated one from the Open Quantum Materials Database"}, "ground_state": {"method": "r²SCAN", "program": "our DFT code", "energy_above_hull_meV_per_atom": 8, "magnetic_order": "none"}, "notes_on_the_results": {"notes": ["The band edges are HSE06's, by our DFT code, 4.7 eV apart. Aligned by the mean electrostatic potential, HSE06's valence-band top lies 0.97 eV below r²SCAN's, and its conduction-band bottom 0.16 eV above r²SCAN's, whose gap is 3.57 eV with the supercell's settings. Unless it is said below, a deep level stays put while those edges move, so its depth changes by that edge's shift.", "The defect's levels aren't settled, since at a charge of +1 the whole cell rearranged. Started from the same rearrangement, the perfect supercell falls by 0.51 eV in PBEsol, so at the search's rough settings the crystal itself isn't stable.", "The study goes on without counting those runs of the defect, so none of the numbers below is settled. As the Fermi level rises through the gap, the defect's charge goes from +1 to −1. (+1/−1) isn't settled: at a charge of 0, the search for a trapped electron found only one that has at most a quarter of its orbital on any one atom, and whose depth this method can't give. Such a carrier can still be a small polaron that one atom shares with its neighbours. By r²SCAN or r²SCAN+rVV10, with the self-interaction taken out, most that we examined had over two thirds of their orbital on seven atoms. Whatever that state's energy, the charges +1 and −1 cross 2.86 eV above the valence-band top and 1.84 eV below the conduction-band bottom, so the donor level is at least that deep. The charge of −1 may not be stable at all, since the state at a charge of 0 may lie lower.", "At a charge of +1, it has 1 O at 0.98 Å. At a charge of −1, it has 2 Lu at 2.28 Å, 2 Ba at 2.49 Å and 2 O at 2.54 Å.", "Formation energy, not settled: 0.73 eV with the Fermi level in mid-gap (−1.62 eV at the valence-band top and −0.61 eV at the conduction-band bottom), under the conditions of growth that favour the defect most, with a chemical potential, counted from the element at 0 K, of −0.71 eV for H, in equilibrium with H₂ gas at 1000 K and 1 bar. Steam and other gaseous compounds are counted only as solids at 0 K, so in a crystal that hydrogen reduces easily the true energy is higher. Where the energy is below zero, the defect would form until it had moved the Fermi level. From H₂ gas at 1000 K and 1 bar, whatever else that would form, H⁺ costs −1.62 eV with the Fermi level at the valence-band top.", "At a charge of +1 and −1 at least one starting structure didn't settle, or rearranged the whole cell, and is left out.", "These further numbers aren't settled. Another state at a charge of +1 isn't counted, since the whole cell rearranged. A state at a charge of 0 isn't counted, since a carrier might trap itself more deeply. If they are counted, then by r²SCAN's own states, at +1, 0 and −1, (+1/−1) lies 1.66 eV below the conduction-band bottom, and (+1/0) lies 0.01 eV inside the conduction band. A rearranged cell's energy may include the 0.51 eV that the perfect supercell gains too. The formation energy in mid-gap is then 0.36 eV, under the conditions of growth that favour the defect most. From H₂ gas at 1000 K and 1 bar, the state at a charge of +1 in which the whole cell rearranged costs −1.99 eV with the Fermi level at the valence-band top. At a charge of 0 the search for a trapped electron found one that is bound by 0.68 eV, but only 20% of it lies on its leading atom. The distortion that traps the electron costs 1.00 eV, so that its light would peak at 3.02 eV.", "The remaining notes are on the crystal's structure and ground state.", "The crystal lies 8 meV per atom above another structure of this formula, one from the Materials Project in space group R3."]}, "run_times": {"this_property": ["Our DFT code, r²SCAN single point (16 atoms, 49 k-points): 8 s on 4 vCPUs (AMD EPYC).", "Our DFT code, HSE06 single point with band energies (16 atoms, 25 k-points, bands at 4 k-points): 2.3 min on 16 vCPUs (Intel Xeon).", "Our DFT code, r²SCAN single point with band energies (16 atoms, 108 k-points, bands at 4 k-points): 12 s on 4 vCPUs (AMD EPYC).", "Our DFT code, r²SCAN DFPT Γ-point phonons, permittivity and Born charges with their ground state (16 atoms, 49 k-points, further k-points of its own for the field's response): 56 s on 16 vCPUs (AMD EPYC).", "pydefect, finite-size charge corrections, 18 runs: 2 to 4 s each on 4 vCPUs (AMD EPYC), summing to 56 s.", "Its runs, timed or not, include those on the perfect crystal, and any on an element, but not those behind its hull of competing phases."]}}